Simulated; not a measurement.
{"material": "amorphous La₀.₉Hf₀.₁O₁.₅₅ on InAlAs₂", "family": "amorphous insulators on silicon, germanium and other cubic channels", "design": {"channel": "InAlAs2", "host": "La", "guest": "Hf", "share": 0.1, "nitrogen": 0}, "what": "one periodic stack of amorphous La₀.₉Hf₀.₁O₁.₅₅ and InAlAs₂(001), with two interfaces", "formula": "Al24Hf5In24La44As40O88", "method": "A stack is periodic, with two abrupt interfaces on InAlAs₂(001), and has no native oxide, interlayer, hydrogen or fixed charge. Both of the channel's faces end in Al and In. The insulator has just enough extra anions to take the electrons of the faces' cut bonds. The channel is an unstrained, ordered cell of eight atoms, and not a random alloy. The insulator was melted and quenched between the faces by the learned potential PET-MAD, with every mass set to 25 u, under restraints that keep the channel whole, its back bonds free of anions, the anions apart and the film unpolarised. Then r²SCAN relaxed it for up to about eight steps at one k-point, with the channel's inner planes held, and lined up the two sides by the potentials at their atoms. The insulator's edges are medians over 6 cells of the glass alone, which PET-MAD quenched and r²SCAN relaxed. They are from PBE0 with 1/ε∞ of exact exchange, in one snapshot of PET-MAD's zero-point and 300 K vibrations. The channel's edges are HSE06's at r²SCAN's lattice, with the valence edge raised as spin–orbit coupling raises r²SCAN's. The code is our DFT code, but for the channel's lattice and spin–orbit shift and the glass's ε∞, which are VASP's.", "check_against_measurements": {"summary": "This method failed its check, against internal photoemission from one group on 12 channels and photoemission from seven groups on silicon. Between channels, a change in the insulator's conduction edge over the channel's valence edge was 0.68 eV off (root mean square), where 0.5 was allowed and predicting no change gives 0.70. A change of insulator was 0.69 eV off for electrons, against 0.64, and 0.87 for holes, against 0.92. Without silica, both were about twice as far off as predicting no change. Against internal photoemission, the conduction edges of insulators other than silica lay 0.5 eV too low on silicon, on average, and 0.5 eV too high on germanium. Barriers for holes were 0.7 eV too high on average, and Al₂O₃'s and HfO₂'s on silicon 0.9 to 2.3 eV too high. Nine of the alloy channels weren't compared, SiGe among them. The channel's gap, which the barrier for electrons subtracts, is unchecked, as are the density, the permittivity and the bonds.", "properties": {}}, "caveats": ["The potential feels no long-range field, and it sets where the ions near the interface end up, and so the interface's dipole. Melting eight pairs again in r²SCAN moved their mean barriers by up to 0.7 eV, and the standard errors leave that out.", "A stack has a gap if r²SCAN gives it over 0.3 eV at its one k-point. The others are averaged in, and the mean is unsound if they are the majority.", "By our own rule, a cell is partly crystallised if its cations' strongest Bragg peak is over half a perfect crystal's. Glassy ones have 0.15 to 0.4 of it, and some lie between.", "The hybrid's gaps of these glasses can miss those of real films by about 2 eV either way. Silica's is 9.9 eV against a measured 8.9 (Afanas'ev and Stesmans, 2000)."], "this_stack": {"electron_barrier_ev": 1.989, "hole_barrier_ev": 1.809, "r2scan_gap_at_one_k_point_ev": 1.915}, "mean_of_all_stacks": {"electron_barrier_ev": 1.807, "hole_barrier_ev": 1.991, "percent_with_a_gap": 100.0}, "partly_crystallised": false, "strongest_bragg_peak_of_the_cations": 0.341, "mean_atom_of_the_channel_faces": {"bonds_to_insulator_anions": 2.0, "bonds_to_insulator_cations": 0.0, "bonds_along_the_face": 0.0, "share_with_under_four_bonds": 0.0}, "largest_force_left_ev_angstrom": 0.081, "quench_ps": 13.8, "structure_from_learned_potential": {"lattice_angstrom": [[11.771, 0.0, 0.0], [0.0, 11.771, 0.0], [0.0, 0.0, 33.965]], "sites_fractional": [["Al", 0.0054, 0.0119, 0.4316], ["In", 0.283, 0.3078, 0.4421], ["Al", 0.012, 0.516, 0.4288], ["In", 0.2323, 0.7243, 0.4226], ["Al", 0.4971, 0.0189, 0.4405], ["In", 0.7242, 0.2223, 0.4374], ["Al", 0.5045, 0.5117, 0.4407], ["In", 0.7217, 0.7075, 0.43], ["As", 0.1216, 0.3734, 0.3908], ["As", 0.3817, 0.1412, 0.3966], ["As", 0.1115, 0.878, 0.3875], ["As", 0.3968, 0.6213, 0.3889], ["As", 0.6121, 0.3758, 0.3964], ["As", 0.8821, 0.1317, 0.3893], ["As", 0.609, 0.8776, 0.3959], ["As", 0.8817, 0.6248, 0.3862], ["Al", 0.0025, 0.2508, 0.3464], ["In", 0.254, 0.0074, 0.3483], ["Al", 0.9978, 0.7525, 0.3451], ["In", 0.252, 0.4996, 0.3459], ["Al", 0.4998, 0.2521, 0.3488], ["In", 0.7482, 0.9969, 0.3476], ["Al", 0.5027, 0.7546, 0.3469], ["In", 0.7456, 0.4925, 0.3468], ["As", 0.1142, 0.125, 0.3032], ["As", 0.3858, 0.375, 0.3032], ["As", 0.1142, 0.625, 0.3032], ["As", 0.3858, 0.875, 0.3032], ["As", 0.6142, 0.125, 0.3032], ["As", 0.8858, 0.375, 0.3032], ["As", 0.6142, 0.625, 0.3032], ["As", 0.8858, 0.875, 0.3032], ["Al", 0.0, 0.0, 0.2599], ["In", 0.25, 0.25, 0.2599], ["Al", 0.0, 0.5, 0.2599], ["In", 0.25, 0.75, 0.2599], ["Al", 0.5, 0.0, 0.2599], ["In", 0.75, 0.25, 0.2599], ["Al", 0.5, 0.5, 0.2599], ["In", 0.75, 0.75, 0.2599], ["As", 0.1142, 0.375, 0.2166], ["As", 0.3858, 0.125, 0.2166], ["As", 0.1142, 0.875, 0.2166], ["As", 0.3858, 0.625, 0.2166], ["As", 0.6142, 0.375, 0.2166], ["As", 0.8858, 0.125, 0.2166], ["As", 0.6142, 0.875, 0.2166], ["As", 0.8858, 0.625, 0.2166], ["Al", 0.0, 0.25, 0.1733], ["In", 0.25, 0.0, 0.1733], ["Al", 0.0, 0.75, 0.1733], ["In", 0.25, 0.5, 0.1733], ["Al", 0.5, 0.25, 0.1733], ["In", 0.75, 0.0, 0.1733], ["Al", 0.5, 0.75, 0.1733], ["In", 0.75, 0.5, 0.1733], ["As", 0.1142, 0.125, 0.13], ["As", 0.3858, 0.375, 0.13], ["As", 0.1142, 0.625, 0.13], ["As", 0.3858, 0.875, 0.13], ["As", 0.6142, 0.125, 0.13], ["As", 0.8858, 0.375, 0.13], ["As", 0.6142, 0.625, 0.13], ["As", 0.8858, 0.875, 0.13], ["Al", 0.0019, 0.9985, 0.0852], ["In", 0.2484, 0.2511, 0.0869], ["Al", 0.9975, 0.5028, 0.0861], ["In", 0.2486, 0.7511, 0.0839], ["Al", 0.4972, 0.0032, 0.0882], ["In", 0.7512, 0.2479, 0.0872], ["Al", 0.499, 0.5013, 0.0861], ["In", 0.7559, 0.7434, 0.0858], ["As", 0.1169, 0.3809, 0.0435], ["As", 0.3796, 0.1217, 0.0444], ["As", 0.1087, 0.8759, 0.0361], ["As", 0.3899, 0.6252, 0.0399], ["As", 0.6097, 0.3687, 0.0438], ["As", 0.8934, 0.129, 0.0412], ["As", 0.6238, 0.8859, 0.0475], ["As", 0.8838, 0.617, 0.0375], ["Al", 0.0114, 0.2607, 0.9973], ["In", 0.2747, 0.9794, 0.9973], ["Al", 0.0095, 0.7317, 0.9911], ["In", 0.2302, 0.5183, 0.9984], ["Al", 0.5018, 0.2371, 0.0006], ["In", 0.7265, 0.0322, 0.0024], ["Al", 0.5082, 0.7728, 0.0043], ["In", 0.7761, 0.4454, 0.0017], ["O", 0.9052, 0.0731, 0.7346], ["O", 0.1219, 0.8783, 0.8195], ["La", 0.2349, 0.9268, 0.8807], ["O", 0.7785, 0.3906, 0.6073], ["La", 0.9321, 0.2771, 0.732], ["Hf", 0.6312, 0.8867, 0.577], ["O", 0.1061, 0.6178, 0.4459], ["O", 0.5463, 0.1487, 0.8913], ["O", 0.3982, 0.4381, 0.4663], ["O", 0.0992, 0.0957, 0.4583], ["La", 0.5167, 0.1695, 0.5388], ["La", 0.7119, 0.4534, 0.675], ["La", 0.1482, 0.2095, 0.5692], ["O", 0.7464, 0.369, 0.7492], ["O", 0.1171, 0.6422, 0.9759], ["La", 0.0145, 0.4767, 0.8197], ["O", 0.2339, 0.7359, 0.8978], ["La", 0.7343, 0.1029, 0.8739], ["La", 0.3704, 0.5641, 0.7093], ["La", 0.1542, 0.3909, 0.6547], ["O", 0.8891, 0.0287, 0.8314], ["La", 0.5632, 0.3711, 0.9075], ["O", 0.4169, 0.1925, 0.7674], ["La", 0.8211, 0.1925, 0.5824], ["La", 0.982, 0.0507, 0.6643], ["La", 0.026, 0.9303, 0.7586], ["O", 0.3929, 0.031, 0.6783], ["La", 0.145, 0.7328, 0.5865], ["O", 0.7035, 0.1801, 0.8081], ["O", 0.769, 0.5222, 0.5419], ["O", 0.3294, 0.5206, 0.6386], ["O", 0.5946, 0.6135, 0.4634], ["La", 0.4301, 0.1699, 0.8343], ["La", 0.7405, 0.0059, 0.7766], ["O", 0.5511, 0.5918, 0.5464], ["O", 0.4209, 0.9583, 0.4784], ["O", 0.6144, 0.9655, 0.8296], ["O", 0.0216, 0.6678, 0.8484], ["La", 0.9935, 0.2694, 0.4802], ["O", 0.6461, 0.9339, 0.7197], ["O", 0.4434, 0.7359, 0.6755], ["O", 0.2633, 0.4804, 0.9392], ["O", 0.8023, 0.6427, 0.699], ["La", 0.9263, 0.8328, 0.8539], ["O", 0.4572, 0.3598, 0.5629], ["O", 0.9311, 0.9256, 0.4637], ["La", 0.2728, 0.8546, 0.6957], ["La", 0.3516, 0.0135, 0.6109], ["Hf", 0.6421, 0.4377, 0.5698], ["O", 0.5751, 0.5441, 0.7111], ["O", 0.9873, 0.6072, 0.7646], ["O", 0.5758, 0.4904, 0.6227], ["O", 0.8167, 0.5037, 0.818], ["La", 0.3962, 0.6775, 0.9293], ["La", 0.2248, 0.9865, 0.4968], ["O", 0.9107, 0.5342, 0.9151], ["La", 0.8023, 0.6363, 0.7696], ["O", 0.3096, 0.0467, 0.9403], ["La", 0.0182, 0.7522, 0.4906], ["O", 0.1122, 0.8726, 0.5373], ["O", 0.581, 0.7132, 0.9649], ["O", 0.5824, 0.2866, 0.6802], ["Hf", 0.6982, 0.6686, 0.5254], ["O", 0.3886, 0.327, 0.873], ["O", 0.9661, 0.2952, 0.5477], ["O", 0.7531, 0.3219, 0.8745], ["O", 0.0515, 0.5896, 0.6293], ["O", 0.6165, 0.8294, 0.5151], ["La", 0.7559, 0.9713, 0.488], ["O", 0.3885, 0.471, 0.7675], ["O", 0.5946, 0.1346, 0.9835], ["O", 0.0275, 0.3597, 0.8818], ["O", 0.3257, 0.3553, 0.6944], ["O", 0.4469, 0.8601, 0.8938], ["O", 0.8233, 0.1637, 0.4845], ["O", 0.5109, 0.5688, 0.89], ["O", 0.5768, 0.3818, 0.8165], ["O", 0.4633, 0.8541, 0.5741], ["La", 0.4286, 0.7668, 0.5088], ["O", 0.2154, 0.6857, 0.7287], ["O", 0.8019, 0.1267, 0.6497], ["La", 0.0109, 0.6448, 0.6946], ["O", 0.0941, 0.1811, 0.9656], ["O", 0.9056, 0.1743, 0.9057], ["O", 0.7184, 0.4507, 0.9434], ["O", 0.943, 0.2935, 0.8003], ["O", 0.5178, 0.132, 0.6057], ["O", 0.0047, 0.1163, 0.6022], ["O", 0.1609, 0.4021, 0.5817], ["Hf", 0.8797, 0.3661, 0.9134], ["La", 0.2826, 0.1606, 0.7145], ["La", 0.2665, 0.2584, 0.9246], ["O", 0.6663, 0.2837, 0.5467], ["La", 0.9535, 0.4848, 0.5742], ["O", 0.208, 0.3047, 0.4985], ["O", 0.251, 0.7904, 0.4787], ["O", 0.697, 0.0283, 0.553], ["La", 0.3048, 0.4567, 0.5346], ["O", 0.8448, 0.8243, 0.7858], ["O", 0.048, 0.9723, 0.8943], ["La", 0.5259, 0.3472, 0.747], ["O", 0.9034, 0.3379, 0.9737], ["O", 0.7425, 0.7594, 0.8754], ["O", 0.2379, 0.8584, 0.63], ["O", 0.9982, 0.4336, 0.6954], ["O", 0.4034, 0.8565, 0.9812], ["O", 0.73, 0.75, 0.5757], ["O", 0.264, 0.2091, 0.6265], ["La", 0.3997, 0.5023, 0.8327], ["La", 0.1986, 0.7019, 0.8033], ["La", 0.5595, 0.7915, 0.8453], ["La", 0.6164, 0.0809, 0.6689], ["La", 0.1061, 0.5826, 0.9062], ["O", 0.0337, 0.8548, 0.695], ["O", 0.242, 0.131, 0.8618], ["O", 0.9286, 0.7913, 0.9536], ["La", 0.5066, 0.0026, 0.9372], ["O", 0.9393, 0.4415, 0.4636], ["O", 0.3128, 0.0927, 0.5474], ["O", 0.6335, 0.9001, 0.6356], ["O", 0.7566, 0.0007, 0.9418], ["O", 0.4367, 0.2946, 0.9593], ["La", 0.9601, 0.019, 0.949], ["O", 0.8069, 0.7328, 0.4844], ["O", 0.0856, 0.2059, 0.6917], ["La", 0.0283, 0.1595, 0.8524], ["O", 0.3112, 0.6512, 0.5561], ["O", 0.6061, 0.0994, 0.4619], ["O", 0.0245, 0.6366, 0.5429], ["O", 0.3928, 0.7067, 0.8166], ["Hf", 0.7426, 0.3473, 0.8112], ["La", 0.7609, 0.6651, 0.932], ["La", 0.4338, 0.3269, 0.6344], ["O", 0.1982, 0.9958, 0.737], ["La", 0.6343, 0.7692, 0.6874], ["La", 0.4453, 0.6481, 0.6093], ["O", 0.203, 0.5271, 0.8372]]}, "structure_after_r2scan": {"lattice_angstrom": [[11.771, 0.0, 0.0], [0.0, 11.771, 0.0], [0.0, 0.0, 33.965]], "sites_fractional": [["Al", 0.0042, 0.0132, 0.4312], ["In", 0.2807, 0.31, 0.4426], ["Al", 0.0086, 0.5148, 0.4267], ["In", 0.2292, 0.7232, 0.422], ["Al", 0.4975, 0.0182, 0.4391], ["In", 0.7254, 0.2219, 0.4382], ["Al", 0.5032, 0.512, 0.4402], ["In", 0.7218, 0.7084, 0.4301], ["As", 0.1222, 0.3725, 0.3899], ["As", 0.3809, 0.1439, 0.3964], ["As", 0.1112, 0.8791, 0.3867], ["As", 0.3958, 0.6226, 0.3887], ["As", 0.613, 0.3745, 0.3967], ["As", 0.8808, 0.1333, 0.3888], ["As", 0.6086, 0.8765, 0.395], ["As", 0.8799, 0.6282, 0.3852], ["Al", 0.0023, 0.2508, 0.3464], ["In", 0.255, 0.0084, 0.3486], ["Al", 0.9983, 0.7535, 0.3448], ["In", 0.2524, 0.4997, 0.3461], ["Al", 0.5003, 0.2525, 0.3491], ["In", 0.7486, 0.9969, 0.3479], ["Al", 0.5024, 0.7544, 0.3468], ["In", 0.7455, 0.4922, 0.3471], ["As", 0.1142, 0.125, 0.3032], ["As", 0.3858, 0.375, 0.3032], ["As", 0.1142, 0.625, 0.3032], ["As", 0.3858, 0.875, 0.3032], ["As", 0.6142, 0.125, 0.3032], ["As", 0.8858, 0.375, 0.3032], ["As", 0.6142, 0.625, 0.3032], ["As", 0.8858, 0.875, 0.3032], ["Al", 0.0, 0.0, 0.2599], ["In", 0.25, 0.25, 0.2599], ["Al", 0.0, 0.5, 0.2599], ["In", 0.25, 0.75, 0.2599], ["Al", 0.5, 0.0, 0.2599], ["In", 0.75, 0.25, 0.2599], ["Al", 0.5, 0.5, 0.2599], ["In", 0.75, 0.75, 0.2599], ["As", 0.1142, 0.375, 0.2166], ["As", 0.3858, 0.125, 0.2166], ["As", 0.1142, 0.875, 0.2166], ["As", 0.3858, 0.625, 0.2166], ["As", 0.6142, 0.375, 0.2166], ["As", 0.8858, 0.125, 0.2166], ["As", 0.6142, 0.875, 0.2166], ["As", 0.8858, 0.625, 0.2166], ["Al", 0.0, 0.25, 0.1733], ["In", 0.25, 0.0, 0.1733], ["Al", 0.0, 0.75, 0.1733], ["In", 0.25, 0.5, 0.1733], ["Al", 0.5, 0.25, 0.1733], ["In", 0.75, 0.0, 0.1733], ["Al", 0.5, 0.75, 0.1733], ["In", 0.75, 0.5, 0.1733], ["As", 0.1142, 0.125, 0.13], ["As", 0.3858, 0.375, 0.13], ["As", 0.1142, 0.625, 0.13], ["As", 0.3858, 0.875, 0.13], ["As", 0.6142, 0.125, 0.13], ["As", 0.8858, 0.375, 0.13], ["As", 0.6142, 0.625, 0.13], ["As", 0.8858, 0.875, 0.13], ["Al", 0.0023, 0.9974, 0.0848], ["In", 0.2502, 0.2487, 0.0868], ["Al", 0.001, 0.4993, 0.0857], ["In", 0.249, 0.7502, 0.084], ["Al", 0.4981, 0.002, 0.0878], ["In", 0.7508, 0.2473, 0.0871], ["Al", 0.5001, 0.5001, 0.0863], ["In", 0.7561, 0.7426, 0.0866], ["As", 0.1213, 0.3774, 0.0429], ["As", 0.3778, 0.1168, 0.0444], ["As", 0.1071, 0.8716, 0.0363], ["As", 0.3926, 0.6259, 0.0417], ["As", 0.6065, 0.3653, 0.0441], ["As", 0.8915, 0.1268, 0.042], ["As", 0.626, 0.8842, 0.0483], ["As", 0.8792, 0.6116, 0.0402], ["Al", 0.0125, 0.2532, 0.9985], ["In", 0.2744, 0.9731, 0.9965], ["Al", 0.0018, 0.7224, 0.994], ["In", 0.2375, 0.5182, 0.999], ["Al", 0.4985, 0.2329, 0.0005], ["In", 0.7257, 0.0296, 0.0021], ["Al", 0.5128, 0.7691, 0.0051], ["In", 0.7744, 0.4421, 0.0028], ["O", 0.8989, 0.0889, 0.7344], ["O", 0.1189, 0.8738, 0.8152], ["La", 0.2356, 0.9192, 0.875], ["O", 0.7777, 0.3869, 0.605], ["La", 0.93, 0.2925, 0.7346], ["Hf", 0.6283, 0.8844, 0.5761], ["O", 0.1034, 0.6151, 0.4448], ["O", 0.5472, 0.1482, 0.8926], ["O", 0.3965, 0.439, 0.4657], ["O", 0.0982, 0.0975, 0.4576], ["La", 0.5125, 0.1698, 0.5379], ["La", 0.7201, 0.4523, 0.6732], ["La", 0.1477, 0.2089, 0.5703], ["O", 0.738, 0.3699, 0.7513], ["O", 0.1061, 0.6275, 0.9816], ["La", 0.9879, 0.4789, 0.8332], ["O", 0.2247, 0.7514, 0.9087], ["La", 0.7323, 0.0977, 0.8749], ["La", 0.3633, 0.5687, 0.7068], ["La", 0.1453, 0.3942, 0.6541], ["O", 0.8828, 0.0302, 0.8296], ["La", 0.5578, 0.3684, 0.9082], ["O", 0.4118, 0.2033, 0.7652], ["La", 0.8199, 0.1893, 0.5814], ["La", 0.9803, 0.0597, 0.6662], ["La", 0.0174, 0.938, 0.7584], ["O", 0.3876, 0.0305, 0.6774], ["La", 0.1463, 0.7338, 0.5867], ["O", 0.6803, 0.1759, 0.8102], ["O", 0.7702, 0.5217, 0.5407], ["O", 0.3326, 0.5188, 0.6339], ["O", 0.594, 0.6142, 0.4625], ["La", 0.4558, 0.1789, 0.8299], ["La", 0.7335, 0.0067, 0.7764], ["O", 0.5492, 0.5864, 0.5438], ["O", 0.4187, 0.9579, 0.4763], ["O", 0.6093, 0.9585, 0.8286], ["O", 0.0204, 0.6761, 0.8504], ["La", 0.9932, 0.2721, 0.4808], ["O", 0.6416, 0.9372, 0.7193], ["O", 0.4331, 0.7384, 0.6736], ["O", 0.2764, 0.5098, 0.9393], ["O", 0.7928, 0.6462, 0.6976], ["La", 0.9177, 0.8353, 0.8519], ["O", 0.4552, 0.3572, 0.5618], ["O", 0.9322, 0.9238, 0.4627], ["La", 0.2599, 0.859, 0.6946], ["La", 0.3521, 0.0119, 0.6105], ["Hf", 0.6432, 0.4342, 0.5678], ["O", 0.5692, 0.5429, 0.7076], ["O", 0.9803, 0.5832, 0.7664], ["O", 0.5784, 0.4883, 0.6204], ["O", 0.7895, 0.5065, 0.8203], ["La", 0.3995, 0.6784, 0.9295], ["La", 0.2236, 0.9865, 0.4959], ["O", 0.9104, 0.5179, 0.9052], ["La", 0.7984, 0.6295, 0.7692], ["O", 0.3069, 0.0404, 0.94], ["La", 0.0183, 0.7498, 0.4906], ["O", 0.1123, 0.8712, 0.5361], ["O", 0.5849, 0.706, 0.9663], ["O", 0.5793, 0.2849, 0.6805], ["Hf", 0.6949, 0.6657, 0.5246], ["O", 0.3864, 0.3242, 0.8738], ["O", 0.9653, 0.296, 0.5477], ["O", 0.7502, 0.3145, 0.8757], ["O", 0.0551, 0.5954, 0.6308], ["O", 0.6161, 0.8282, 0.5145], ["La", 0.7559, 0.969, 0.4878], ["O", 0.3905, 0.4941, 0.7683], ["O", 0.5943, 0.1323, 0.9841], ["O", 0.0327, 0.3363, 0.8866], ["O", 0.3176, 0.3661, 0.6941], ["O", 0.4473, 0.8587, 0.8933], ["O", 0.8258, 0.1607, 0.4842], ["O", 0.5142, 0.5678, 0.8888], ["O", 0.5617, 0.3688, 0.8179], ["O", 0.4595, 0.8553, 0.5725], ["La", 0.4263, 0.7648, 0.5079], ["O", 0.2019, 0.6844, 0.7256], ["O", 0.7997, 0.1223, 0.6476], ["La", 0.9983, 0.6485, 0.6937], ["O", 0.091, 0.1688, 0.9672], ["O", 0.8985, 0.166, 0.9086], ["O", 0.7239, 0.4431, 0.9442], ["O", 0.9196, 0.2992, 0.8056], ["O", 0.5171, 0.1332, 0.6046], ["O", 0.0049, 0.1188, 0.6031], ["O", 0.1554, 0.4028, 0.5828], ["Hf", 0.8781, 0.3514, 0.9156], ["La", 0.2819, 0.1675, 0.712], ["La", 0.2623, 0.24, 0.9207], ["O", 0.6656, 0.2822, 0.5436], ["La", 0.9508, 0.4838, 0.5754], ["O", 0.2048, 0.3081, 0.4984], ["O", 0.248, 0.788, 0.4777], ["O", 0.7018, 0.0229, 0.5529], ["La", 0.3032, 0.4579, 0.536], ["O", 0.8416, 0.8223, 0.7843], ["O", 0.0439, 0.9685, 0.8921], ["La", 0.5223, 0.361, 0.7456], ["O", 0.9072, 0.3377, 0.9762], ["O", 0.7368, 0.7578, 0.8749], ["O", 0.2204, 0.8722, 0.6299], ["O", 0.9473, 0.4336, 0.6862], ["O", 0.4079, 0.8538, 0.9825], ["O", 0.7191, 0.7427, 0.5765], ["O", 0.2615, 0.2123, 0.6277], ["La", 0.386, 0.5008, 0.8348], ["La", 0.1797, 0.6873, 0.7996], ["La", 0.5522, 0.7836, 0.8442], ["La", 0.6152, 0.0821, 0.6682], ["La", 0.1063, 0.5987, 0.9106], ["O", 0.0187, 0.8548, 0.6962], ["O", 0.2327, 0.1266, 0.8631], ["O", 0.9277, 0.7711, 0.9531], ["La", 0.5044, 0.9997, 0.9366], ["O", 0.932, 0.4376, 0.4596], ["O", 0.31, 0.0933, 0.5465], ["O", 0.6255, 0.8987, 0.6345], ["O", 0.756, 0.9923, 0.9427], ["O", 0.4317, 0.2912, 0.9599], ["La", 0.9612, 0.0088, 0.9483], ["O", 0.806, 0.7328, 0.4841], ["O", 0.0839, 0.228, 0.6931], ["La", 0.026, 0.1558, 0.8535], ["O", 0.3124, 0.653, 0.555], ["O", 0.6067, 0.098, 0.4606], ["O", 0.022, 0.6373, 0.544], ["O", 0.3677, 0.7114, 0.8239], ["Hf", 0.7348, 0.3424, 0.8125], ["La", 0.7571, 0.6547, 0.9284], ["La", 0.434, 0.3304, 0.634], ["O", 0.1818, 0.0075, 0.7308], ["La", 0.6272, 0.7715, 0.6873], ["La", 0.4516, 0.6462, 0.6081], ["O", 0.1888, 0.523, 0.8391]]}, "definitions": "The barrier for holes is the channel's valence edge less the insulator's, and that for electrons is the insulator's conduction edge less the channel's. By our own rule, the glass's valence edge passes over one filled level for every 20 anions, which in oxides usually puts it 0.2 to 0.7 eV under the highest, and with nitrogen can put it further. Its conduction edge passes over up to as many empty levels that are spread over fewer than ten atoms.", "run_times": ["r²SCAN and HSE06 on the channel's crystal in our DFT code (8 atoms): 322 s on 16 vCPUs (Intel Xeon).", "melt, quench and vibrations of the glass with PET-MAD, 6 runs (92 atoms): 702 to 2,034 s each on 4 vCPUs (AMD EPYC, Intel Xeon).", "r²SCAN relaxation of the glass in our DFT code, 6 runs (92 atoms): 170 to 773 s each on 16 vCPUs (AMD EPYC, Intel Xeon).", "levels of the glass in our DFT code, once with HSE06 and twice with dielectric-dependent PBE0, 6 runs (92 atoms): 469 to 843 s each on 16 vCPUs (AMD EPYC, Intel Xeon).", "melt and quench of the insulator on the channel with PET-MAD, 10 runs (225 atoms): 493 to 1,191 s each on 16 vCPUs (AMD EPYC, Intel Xeon).", "r²SCAN relaxation of the stack in our DFT code, 10 runs (225 atoms): 322 to 785 s each on 16 vCPUs (AMD EPYC, Intel Xeon)."]}